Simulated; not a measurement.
{"formula": "Rb3UPu2S6", "space_group": "C2/m", "property": "band gap", "method": {"name": "HSE06, without phonons or spin–orbit coupling", "program": "dft", "known_error": "We have no test on such magnets, and in our tests on four magnetic dioxides of actinides HSE06 missed the measured gap by 0.3 eV on average."}, "notes": ["The least direct gap is taken within one spin.", "HSE06 with spin–orbit coupling isn't set up here for magnets.", "Spin–orbit coupling, which is left out, splits a partly filled f shell, and may change this gap markedly.", "Coordinates of k are in the reciprocal axes of the conventional cell.", "The remaining notes are on the crystal's structure and ground state.", "A partly filled 5f shell has several states in r²SCAN, and a calculation can end in one that is up to 0.1 eV per atom above the lowest, with another gap and another ranking of the magnetic orders.", "The ground state's moments on uranium and plutonium are the spins alone, without the orbital moments that spin–orbit coupling brings. The real moments on uranium and plutonium, and their order, may be quite different, or they may vanish.", "r²SCAN puts the filled 5f levels of uranium and plutonium too high and the empty ones too low, so the real gap may be much wider than r²SCAN's.", "r²SCAN+rVV10 can choose the wrong magnetic order, or give one to a crystal that really has none."], "caution": "The crystal's structure or ground state is in some doubt; see the notes after the results.", "structure": {"cell": {"a": 7.209, "b": 12.461, "c": 7.969, "beta": 107.7}, "sites": [["Rb", "2a", 0, 0, 0], ["Rb", "4g", 0, 0.3327, 0], ["U", "2d", 0, 0.5, 0.5], ["Pu", "4h", 0, 0.1665, 0.5], ["S", "4i", 0.2339, 0, 0.6958], ["S", "8j", 0.2302, 0.3351, 0.6965]], "relaxed_in": "r²SCAN+rVV10", "starting_structure": "a calculated one from the Alexandria database"}, "values": {"band_gap_eV": 0.76, "gap_type": "indirect, but nearly direct", "valence_top_at": "Γ", "conduction_bottom_at": "zone-boundary point k = (0.5, 0.5, −0.5)", "least_direct_gap_eV": 0.77, "least_direct_gap_at": "zone-boundary point k = (0.5, 0.5, −0.5)", "band_gap_with_spin_orbit_eV": null}, "ground_state": {"method": "r²SCAN+rVV10", "program": "dft", "energy_above_hull_meV_per_atom": 0, "band_gap_eV": 0.14, "magnetic_order": "ferromagnetic", "kind_of_order_is_decided_in_this_method": false}, "notes_on_the_results": {"notes": ["Both edges belong to the majority spin.", "The remaining notes are on the crystal's structure and ground state.", "The magnetic order is undecided, since the states that were compared may fill their orbitals differently."]}, "run_times": {"this_property": ["HSE06 single point with band energies, 2 runs (12 atoms, 3×3×3 k-mesh, spin-polarised): 14 min (bands at 8 k-points) and 19 min (bands at 7 k-points) on 16 vCPUs (Intel Xeon).", "PBEsol+U single point, with its SCF unconverged (12 atoms, 8 k-points, spin-polarised): 5.9 min on 4 vCPUs (Intel Xeon).", "PBEsol+U single point, 2 runs (12 atoms, 8 k-points, spin-polarised): 41 s to 2.6 min each on 4 vCPUs (Intel Xeon).", "PBEsol+U search for the lowest filling of the orbitals (12 atoms, 8 k-points, spin-polarised, light settings): 12 min on 4 vCPUs (Intel Xeon).", "HSE06 single point with band energies, with its SCF unconverged, 2 runs (12 atoms, 3×3×3 k-mesh, bands at 7 k-points, spin-polarised): 3.3 to 5.1 min each on 16 vCPUs (Intel Xeon).", "Together these used 12 vCPU-hours."]}}